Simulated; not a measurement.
{"formula": "NiIr7", "space_group": "Fm-3m", "property": "magnetic moments under pressure", "method": {"name": "r²SCAN, from cells of slightly less and more volume with the shape and atoms relaxed, at 0 K", "program": "dft", "known_error": "In our tests of r²SCAN on three strongly magnetic metals, the net moment's fall with pressure was within 12% of the measured one in two of them, but three times too small in YFe₂, and in 29 crystals whose d ln m/d ln V was 1 or more, another meta-GGA found no magnetic order in half, and typically differed by a factor of two in the rest."}, "notes": ["The values leave out spin–orbit coupling.", "The remaining notes are on the crystal's structure and ground state.", "r²SCAN can give a metal moments that are too large, or that the real one lacks, and can choose the wrong order."], "values": {"log_moment_slope_with_log_volume": 0.92, "hydrostatic_bulk_modulus_GPa": 350}, "structure": {"cell": {"a": 7.636}, "sites": [["Ni", "4a", 0, 0, 0], ["Ir", "4b", 0.5, 0.5, 0.5], ["Ir", "24d", 0, 0.25, 0.25]], "relaxed_in": "r²SCAN", "starting_structure": "a calculated one from the Alexandria database"}, "ground_state": {"method": "r²SCAN", "program": "dft", "energy_above_hull_meV_per_atom": 19, "magnetic_order": "ferromagnetic"}, "notes_on_the_results": {"notes": ["With 2% less and more volume (steps of 0.02 in ln V), and the shape and atoms relaxed, in the same magnetic order, the pressure changes by +7.35 and −6.65 GPa, which is a bulk modulus of 350 GPa.", "The integral of the spin density's size, which is 0.35 μB per atom, changes by −1.82% when squeezed and by +1.86% when stretched, so d ln m/d ln V is 0.92. The net moment changes by −0.043 and +0.043 μB per formula unit."]}, "run_times": {"this_property": ["r²SCAN relaxation in a fixed cell, 3 runs (8 atoms, 9×9×9 k-mesh, spin-polarised, 1 step): 6 to 11 s each on 16 vCPUs (AMD EPYC), summing to 25 s."]}}